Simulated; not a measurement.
{"formula": "Pb2CeCrO6", "space_group": "P2_1/c", "property": "effective masses", "method": {"name": "r²SCAN+U without spin–orbit coupling or phonons, as the bare bands' conductivity masses, averaged over each edge's carriers at 300 K", "program": "The DFT code and BoltzTraP2 26.3.1", "known_error": "Our tests don't cover masses that fail their checks, or that are from a gap under 0.1 eV."}, "notes": ["Carrier masses, by BoltzTraP2 on the DFT code's bands in r²SCAN+U without spin–orbit coupling, whose gap is 0.07 eV. They are averaged over the carriers in all of a band edge's valleys at 300 K, with one relaxation time. Below, k is in the reciprocal axes of the conventional cell. The figures in these notes are only a guide, and aren't given as values.", "These masses can depend strongly on the U, and with the same U two codes differed by a quarter in one of our tests. Real carriers in such a crystal may hop as small polarons, which are left out.", "The remaining notes are on the crystal's structure and ground state.", "r²SCAN+U can choose the wrong magnetic order, or give one to a crystal that really has none."], "caution": "Some of these results are doubtful; see the notes after them.", "structure": {"cell": {"a": 5.828, "b": 5.695, "c": 9.984, "beta": 122.52}, "sites": [["Pb", "4e", 0.2951, 0.039, 0.7615], ["Ce", "2a", 0, 0, 0], ["Cr", "2d", 0.5, 0, 0.5], ["O", "4e", 0.2264, 0.1915, 0.4901], ["O", "4e", 0.3088, 0.7224, 0.4924], ["O", "4e", 0.3168, 0.0173, 0.2644]], "relaxed_in": "r²SCAN+U (U = 1 eV on Ce and 1 eV on Cr)", "starting_structure": "a calculated one from the Alexandria database"}, "values": {"electron_mass_mₑ": null, "hole_mass_mₑ": null}, "ground_state": {"method": "r²SCAN+U", "program": "dft", "energy_above_hull_meV_per_atom": 163, "magnetic_order": "ferromagnetic", "kind_of_order_is_decided_in_this_method": false}, "notes_on_the_results": {"notes": ["Electrons, whose edge lies at Γ: 0.81 mₑ along b, 1.60 at 4° from a and 5.23 at 4° from the normal to the ab plane, with a harmonic mean of 1.46. Their density-of-states mass, that of one band with both spins which would hold as many carriers as all their valleys do, is 1.34 mₑ. At the edge's own wavevector, the next band of its spin lies 0.42 eV higher. Among the states within 0.1 eV of the edge, that vertical distance falls to about 0.02 eV. The other spin's edge lies about 1.32 eV higher.", "Holes, whose edge lies at a point near k = (0.5, 0.29, 0): 0.91 mₑ at 19° from c, 4.62 along b and 4.72 at 19° from the normal to the bc plane, with a harmonic mean of 1.96. Their density-of-states mass, that of one band with both spins which would hold as many carriers as all their valleys do, is 2.92 mₑ. At the edge's own wavevector, the next band of its spin lies 0.26 eV lower. Among the states within 0.1 eV of the edge, that vertical distance falls to zero. The other spin's edge lies about 0.29 eV lower.", "With a gap under 0.1 eV the masses are unsure, since a slight error in the levels could close it, or change a light mass greatly.", "The remaining notes are on the crystal's structure and ground state.", "The magnetic order is undecided, since the lowest states are too close to rank with confidence.", "The gap depends on the order: in r²SCAN+U and on the same k-points, another state, with opposed spins and no net moment, has a gap of 0.41 eV.", "In our tests on oxides of tetravalent or pentavalent Cr, so narrow a gap in r²SCAN with a U was typically a quarter of HSE06's. So it may be several times too narrow, though the only one that we could set against measurement was too wide."]}, "run_times": {"this_property": ["r²SCAN+U single point with band energies, 7 runs (20 atoms, 336 k-points, spin-polarised): from 90 s (bands at 49 k-points) to 3.6 min (bands at 292 k-points) on 16 vCPUs, summing to 22 min.", "BoltzTraP2, band interpolation and Boltzmann transport (20 atoms, 8 bands, 622 irreducible k-points): 25 s on 4 vCPUs (Intel Xeon).", "Together these used 5.8 vCPU-hours."]}}